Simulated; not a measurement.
{"material": "amorphous Sb₅₁Ge₁₇Se₂₆Te₆", "nominal_atomic_percent": {"Ge": 17.0, "Sb": 51.0, "Se": 26.0, "Te": 6.0}, "how_its_cells_were_made": "A learned potential (a NEP) cooled 6 melts of about 100 atoms (starting temperature 1200 K) at 0.7 K/ps, under 0.3 GPa, and another, PET-MAD, annealed them. VASP, in r²SCAN+rVV10 without spin, then relaxed each glass's atoms and volume at 0 K. The melts were cooled under a load, which was chosen to bring six trial glasses near their measured densities. So fast a quench leaves more disorder than a real glass has, and the composition may really crystallise or unmix.", "cell": "Number 5 of 6. One cell's values scatter about the glass's.", "atoms_in_the_cell": {"Ge": 17, "Sb": 50, "Se": 26, "Te": 6}, "structure": {"method": "A learned potential's quench, last relaxed in r²SCAN+rVV10 by our DFT code.", "cubic_cell_side_angstrom": 14.383, "positions_angstrom": {"Ge": [[0.84, 10.9, 5.27], [11.0, 10.08, 7.55], [11.09, 0.88, 1.84], [10.27, 3.38, 4.07], [0.73, 5.03, 11.65], [6.43, 8.77, 13.25], [13.66, 5.42, 3.8], [5.18, 13.56, 2.56], [4.27, 2.22, 3.63], [0.91, 3.56, 0.74], [11.17, 1.62, 8.78], [10.07, 1.21, 5.17], [5.86, 7.19, 1.88], [13.31, 3.6, 2.16], [9.9, 9.29, 12.28], [8.19, 1.43, 6.87], [9.66, 12.67, 13.84]], "Sb": [[4.43, 12.4, 9.93], [1.48, 5.95, 7.23], [12.43, 8.03, 10.33], [13.43, 12.47, 4.13], [2.3, 0.61, 6.38], [13.96, 8.05, 3.4], [3.38, 3.96, 1.74], [8.09, 6.49, 0.17], [2.01, 8.34, 1.92], [12.2, 8.76, 1.28], [3.9, 4.98, 8.6], [5.8, 0.23, 6.72], [8.66, 2.71, 12.23], [0.78, 1.33, 9.38], [11.01, 6.77, 12.6], [7.04, 12.25, 8.03], [0.77, 1.5, 13.48], [1.79, 9.42, 13.28], [12.08, 0.24, 6.63], [4.82, 3.63, 13.62], [4.09, 7.52, 10.09], [7.41, 10.53, 2.77], [12.7, 0.34, 10.58], [1.6, 4.53, 4.71], [1.17, 12.48, 1.88], [5.45, 6.18, 6.46], [9.11, 5.29, 11.07], [12.46, 2.24, 12.69], [2.24, 2.81, 11.41], [14.31, 9.28, 7.26], [3.26, 11.85, 13.93], [6.77, 14.23, 12.47], [5.91, 11.42, 12.15], [7.53, 3.63, 0.45], [2.04, 12.92, 11.56], [6.49, 3.48, 10.4], [7.8, 3.97, 7.75], [10.28, 6.64, 2.07], [10.51, 4.32, 8.73], [10.68, 3.68, 1.43], [9.45, 6.74, 4.86], [11.73, 5.0, 5.59], [11.39, 11.26, 2.57], [9.49, 11.99, 6.38], [2.84, 10.63, 3.44], [8.36, 10.79, 10.58], [14.09, 2.15, 5.79], [3.11, 10.08, 8.88], [3.5, 6.41, 3.48], [7.18, 8.3, 7.52]], "Se": [[1.76, 12.47, 6.93], [9.7, 13.99, 3.41], [14.24, 3.44, 8.13], [12.95, 11.24, 8.3], [9.61, 12.96, 11.49], [13.33, 1.25, 2.89], [12.15, 8.74, 5.88], [4.35, 7.43, 12.67], [6.35, 12.29, 4.33], [2.86, 0.24, 3.75], [1.23, 6.99, 10.47], [9.05, 0.43, 8.89], [1.12, 10.55, 10.83], [6.72, 7.9, 10.01], [10.2, 8.28, 8.96], [4.32, 3.04, 5.83], [6.75, 8.26, 3.91], [7.87, 13.86, 0.45], [5.27, 9.44, 0.94], [11.74, 13.7, 0.04], [9.62, 10.23, 4.42], [9.37, 10.37, 0.04], [6.38, 1.28, 3.18], [12.08, 10.17, 11.73], [5.5, 10.28, 7.07], [12.8, 4.43, 11.25]], "Te": [[0.62, 5.92, 14.09], [7.86, 4.43, 4.34], [4.98, 1.26, 9.33], [14.03, 10.95, 0.04], [4.42, 0.79, 13.8], [3.25, 8.02, 6.06]]}}, "density": {"method": "The volume that VASP's r²SCAN+rVV10 gave after the learned potential's quench.", "known_error": "It was about 4% under the measured density in 32 chalcogenide glasses and films.", "g_per_cm3": 5.66}, "thermal_conductivity": {"method": "Calculated by the harmonic theory of Allen and Feldman, in r²SCAN+rVV10 without spin, by our plane-wave PAW DFT code. That relaxed the cell's atoms again at its volume, to 0.003 eV/Å, and found its force constants by perturbation theory, at 300 eV and Γ. They were interpolated to 4×4×4 wavevectors. The long-ranged forces of the Born charges are left out in this cell, where the filled and empty levels at that k-point, which may be a defect's, lie within 0.5 eV, and the levels there are smeared by 0.05 eV. A mode's diffusivity sums its couplings to the others by the heat flux, and we gave that sum's delta function a Gaussian's standard deviation of 0.35 meV, which is four spacings of the lower half of the modes. The modes have Bose–Einstein statistics, and the structure is frozen at every temperature. Anharmonicity, the long free paths of sound waves, any electrons' heat and a film's interfaces are left out.", "known_error": "It usually reads low, and it failed its check on changes. For about 35 chalcogenide glasses and films at room temperature, it gave a median of about 0.75 of the measured value, and 0.6 to 1.15 for eight in ten. Most bulk selenides read about 0.7, as did Ge₂Sb₂Te₅, the best-measured film, while one laboratory's films and two Te-rich glasses mostly read high. It followed the changes among bulk Ge–Ga–Se glasses, but among like tellurides it did worse than assuming none. Other temperatures are unchecked, and many such glasses soften or crystallise below 600 K.", "at_300_k_w_per_m_k": 0.159, "along_x_y_and_z_at_300_k_w_per_m_k": [0.163, 0.154, 0.16], "by_temperature_w_per_m_k": {"100 K": 0.148, "150 K": 0.155, "200 K": 0.157, "250 K": 0.159, "300 K": 0.159, "400 K": 0.16, "500 K": 0.16, "600 K": 0.16}}, "run_times": ["r²SCAN+rVV10 relaxation, perturbation theory and Allen–Feldman sums in our DFT code (99 atoms): 1,097 s on 16 vCPUs (AMD EPYC)."]}